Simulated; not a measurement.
{"formula": "Ag8Zn2Al", "space_group": "C2/m", "property": "optical response and colour of a metal", "method": {"name": "r²SCAN", "program": "dft", "known_error": "In our tests on 21 metals, its reflectance near 633 nm missed the measured one by 4 percentage points in the median, but by 19 to 28 in copper, TiN and AuAl₂, and in an earlier test by 38 in VN."}, "notes": ["The spectrum is that of independent particles, without local fields or spin–orbit coupling. The free electrons' damping isn't calculated, but taken as 0.1 eV. The transitions between bands are smeared by 0.1 eV, and their lifetimes, which would smooth peaks and dips, are left out.", "A reflectance is a flat surface's at normal incidence, and the colour is that of its mirror reflection in daylight. They and ε are means over polarisations. The film is free-standing and has that mean ε, and the sunlight is AM1.5G. The sphere is far smaller than the wavelength, and a value for a range is a mean over photon energy.", "r²SCAN puts the filled d bands of Ag too high, so any transitions from them begin too low, in a true metal by some tenths of an eV.", "The lowest plasmon is taken as the first energy at which ε₁ rises through zero with an ε₂ under 2, or under 5 if that zero is sharp."], "structure": {"cell": {"a": 14.278, "b": 4.147, "c": 6.393, "beta": 107.05}, "sites": [["Ag", "4i", 0.0962, 0, 0.4532], ["Ag", "4i", 0.1796, 0, 0.9206], ["Ag", "4i", 0.3579, 0, 0.8031], ["Ag", "4i", 0.4543, 0, 0.2681], ["Zn", "4i", 0.2772, 0, 0.359], ["Al", "2a", 0, 0, 0]], "relaxed_in": "r²SCAN", "starting_structure": "a calculated one from the Alexandria database"}, "values": {"unscreened_plasma_energy_of_free_electrons_eV": 7.92, "least_unscreened_plasma_energy_over_polarisations_eV": 7.34, "polarisation_of_plasmon_and_onset": "in the direction in which the crystal conducts best", "lowest_plasmon_eV": null, "interband_onset_eV": null, "reflectance_percent": {"450 nm": 62, "550 nm": 75, "633 nm": 89, "650 nm": 90}, "permittivity_at_633_nm": {"ε1": -16, "ε2": 4.2}, "interband_ε2": {"0.5 eV": 56, "0.75 eV": 44, "1 eV": 24, "1.25 eV": 9.5, "1.5 eV": 5.1, "2 eV": 3.5, "3 eV": 6.3, "5 eV": 3.5}, "plasmonic_quality_−ε1/ε2_at_633_nm": 3.9, "colour_CIELAB": {"L*": 90, "a*": 6, "b*": 12, "C*": 13}, "sunlight_absorbed_by_an_opaque_piece_percent": 16, "daylight_through_a_10_nm_film_percent": 46, "width_of_hyperbolic_range_eV": 0.0, "absorption_of_a_small_sphere_in_water_um2_per_um3": {"400 to 700 nm": 25, "700 to 1350 nm": 0.88}, "mean_interband_ε2_from_800_to_2500_nm": 25}, "ground_state": {"method": "r²SCAN", "program": "dft", "energy_above_hull_meV_per_atom": 24, "magnetic_order": "none"}, "notes_on_the_results": {"notes": ["The free electrons' plasma energy is 7.92 eV (8.4 at 29° from a, 8.0 along b and 7.3 at 12° from c). The plasmon is given for light polarised in the direction in which the crystal conducts best. That polarisation's ε₁ first rises through zero at 7.33 eV, but with an ε₂ of 2.3 that is too damped to count as a plasmon. With such a loss a zero counts only if its width is under a fifth of its energy, and this one's width is more than that energy. That polarisation has no plasmon up to 22 eV.", "Up to 8 eV, the mean ε₂ of the transitions between bands has a local peak of 6.7 at 2.7 eV. For light polarised in the direction in which the crystal conducts best, the ε₂ of the transitions between bands is already over 1 at 0.3 eV, the lowest energy that is looked at, so no onset is given.", "The absorption of a small sphere of it in water has no strong, clear peak between 0.5 and 5 eV, but rises to 123 μm² per μm³ by 5 eV. The sphere's plasmon needs ε₁ near −3.5 and a small ε₂.", "From 7.24 eV to 7.44 eV, ε₁ is negative for one polarisation and positive for another. But to count as hyperbolic it has to be larger in size than ε₂ in both, and no such range is 0.05 eV wide. Within that stretch it comes nearest at 7.35 eV, where ε is −0.07 + 2.3i along b and 0.07 + 2.3i nearly perpendicular to the ab plane."]}, "run_times": {"this_property": ["r²SCAN single point with independent-particle optics (11 atoms, 384 k-points, 147 bands, k·p interpolation between the k-points): 73 s on 16 vCPUs (AMD EPYC)."]}}